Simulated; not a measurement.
{"formula": "Eu2Co12P7", "space_group": "P-6", "property": "surface energy and work function", "of": {"face": "(1 1 -2 0)", "terminations": ["CoP, with P at 0.43 Å beneath it as cut", "Co, with Eu2P at 0.17 Å beneath it as cut"]}, "method": {"name": "r²SCAN on a slab", "program": "dft", "known_error": "In our r²SCAN tests on four faces of Fe and Ni, work functions were 0.25 to 1.0 eV too low, and Fe's mean surface energy matched measurement; other magnets' are untested."}, "notes": ["The slab was started in the crystal's magnetic order, and no other was tried at the face.", "The surface stress is rough: in our test on one face of a metal, it went from 0.8 to 1.9 N/m with the mesh and the thickness.", "The moments are sizes, for each element's outermost atoms, however deep those lie. Each is within a sphere whose radius is about 0.4 of its atom's shortest bond, so a change in that bond at the face changes the value by that alone.", "The cut breaks 19.5 Co–Co (2.57 to 2.79 Å), 17.7 Co–P (2.12 to 2.61 Å), 17.7 Eu–Co (2.96 to 3.17 Å) and 10.6 Eu–P (2.83 to 2.87 Å) bonds per nm², for the two new faces together.", "The slab's two sides differ, so its energy and stress are their means, and any pair of numbers is in the order of the terminations.", "The slab is bare and stoichiometric. A learned potential (PET-OMat) chose its cut and starting positions, from which r²SCAN relaxed it, with its middle held. A reconstruction may have been missed, and no other thickness was tried.", "The remaining notes are on the crystal's structure and ground state.", "r²SCAN puts Eu's filled 4f levels too high, which narrows the gap of a compound of divalent Eu or closes it, and its volume can be 5% too small. It also binds trivalent Eu too weakly, by about 0.6 eV for each Eu atom beyond its usual error, in our test against measurement. r²SCAN puts the magnetic metals Cr, Fe and Co too low in energy beside many of their compounds, so one that has been made can seem unstable, most of all where that element is among its competing phases.", "r²SCAN can give a metal moments that are too large, or that the real one lacks, and can choose the wrong order."], "caution": "Some of these results are doubtful; see the notes after them.", "values": {"mean_surface_energy_J_per_m2": 1.9, "work_function_eV": [4.59, 2.85], "mean_tensile_surface_stress_averaged_over_directions_N_per_m": 1.2, "outer_atoms_move_out_from_slab_middle_A": [{"P": -0.14, "Co": -0.16}, {"Co": -0.16}], "moment_within_spheres_of_topmost_atoms_μB": [{"Co": 1.27, "Eu": 6.5}, {"Co": 1.51, "Eu": 6.79}], "their_moment_within_spheres_in_the_crystal_μB": [{"Co": 0.27, "Eu": 6.5}, {"Co": 0.5, "Eu": 6.5}]}, "structure": {"cell": {"a": 8.972, "c": 3.639}, "sites": [["Eu", "1a", 0, 0, 0], ["Eu", "1d", "1/3", "2/3", 0.5], ["Co", "3j", 0.0912, 0.3904, 0], ["Co", "3j", 0.395, 0.2161, 0], ["Co", "3k", 0.0495, 0.7625, 0.5], ["Co", "3k", 0.5494, 0.1265, 0.5], ["P", "1e", "2/3", "1/3", 0], ["P", "3j", 0.0774, 0.636, 0], ["P", "3k", 0.2665, 0.0426, 0.5]], "relaxed_in": "r²SCAN", "starting_structure": "a calculated one from the Materials Project", "slab": {"atoms": 63, "thickness_A": 13.5, "surface_cell": {"a": 3.64, "b": 15.54, "gamma": 90.0}}}, "ground_state": {"method": "r²SCAN", "program": "dft", "energy_above_hull_meV_per_atom": 3, "magnetic_order": "ferromagnetic", "kind_of_order_is_decided_in_this_method": false}, "notes_on_the_results": {"notes": ["Another cut of this face, which the learned potential puts about as low or lower, wasn't calculated to the end or failed a check.", "The remaining notes are on the crystal's structure and ground state.", "The magnetic order is undecided, since the lowest states are too close to rank with confidence."]}, "run_times": {"this_property": ["The learned potential PET-OMat, first guess at the structure, which DFT may not use (21 atoms): 11 s on 4 vCPUs (Intel Xeon).", "The learned potential PET-OMat, screening and relaxations of candidate slabs, 4 runs: from 31 s (at most 96 atoms, 1 face) to 3.0 min (at most 96 atoms, 8 faces) on 16 vCPUs, summing to 5.7 min.", "r²SCAN relaxation in a fixed cell, 4 runs (spin-polarised, cell with vacuum): from 4.5 min (63 atoms, 25 k-points, 7 steps) to 11 min (63 atoms, 30 k-points, 6 steps) on 16 vCPUs (Intel Xeon), summing to 34 min.", "r²SCAN single point, 7 runs (spin-polarised): from 2.8 min (21 atoms, 882 k-points) to 12 min (63 atoms, 60 k-points, cell with vacuum) on 16 vCPUs (Intel Xeon), summing to 49 min.", "Together these used 24 vCPU-hours.", "These runs were for 4 cuts of its faces together."]}}